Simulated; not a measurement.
{"formula": "LaAlO3", "space_group": "R-3c", "property": "electronic permittivity and Born charges", "method": {"name": "HSE06 perturbation theory, with the ions held, on the structure from r²SCAN", "program": "dft", "known_error": "In our tests of HSE06 on 19 crystals without moments, the electronic permittivity was typically 2% from the measured one, and at worst 35% too low."}, "notes": ["The indices and the reflectance, at normal incidence, hold well below the gap and above the vibrations, and the polarisability is by Clausius and Mossotti's relation. A single permittivity is a mean over directions, and the single index and the reflectance follow from the mean electronic permittivity. The principal indices are listed lowest first, and the birefringence is their spread.", "Tensors have x along a and y in the plane of a and b, and a Born tensor is that of the atom at its site's listed position, with a row for each direction of the field.", "The structure's stability wasn't tested in HSE06.", "The remaining notes are on the crystal's structure and ground state.", "The gap in r²SCAN is typically 20 to 30% too narrow, by our tests."], "values": {"electronic_permittivity": 4.18, "refractive_index": 2.04, "principal_refractive_indices": [2.038, 2.048, 2.048], "birefringence": 0.01, "reflectance_below_the_gap": 0.118, "electronic_polarisability_Å3_per_formula_unit": 6.7, "electronic_permittivity_tensor": [[4.19, 0, 0], [0, 4.19, 0], [0, 0, 4.15]], "born_charges_e": [{"site": "La", "mean": 4.36, "tensor": [[4.39, 0, 0], [0, 4.39, 0], [0, 0, 4.29]]}, {"site": "Al", "mean": 2.97, "tensor": [[2.98, 0.14, 0], [-0.14, 2.98, 0], [0, 0, 2.94]]}, {"site": "O", "mean": -2.44, "tensor": [[-2.47, 0, 0], [0, -2.44, -0.03], [0, -0.02, -2.41]]}]}, "measured": ["The measured refractive index is 2, for light of 1,240 nm, by spectroscopic ellipsometry, on a single crystal (Nepomniashchaia et al., Optical Materials Express, 2022).", "An index that is measured with visible or near-infrared light lies above its long-wavelength limit, and the more so the nearer the light is to the gap.", "Measured: electronic permittivity 4.51 (perovskite, single crystal, FTIR reflectivity with factorized TO-LO fit).", "Measured: refractive index 2 (single crystal, at 611 nm)."], "structure": {"cell": {"a": 5.368, "c": 13.11}, "sites": [["La", "6a", 0, 0, 0.25], ["Al", "6b", 0, 0, 0], ["O", "18e", 0.4704, 0, 0.25]], "relaxed_in": "r²SCAN", "starting_structure": "a measured one from the Crystallography Open Database"}, "ground_state": {"method": "r²SCAN", "program": "dft", "energy_above_hull_meV_per_atom": 0, "magnetic_order": "none"}, "run_times": {"this_property": ["HSE06 single point (10 atoms, 3×3×3 k-mesh): 13 s on 16 vCPUs (AMD EPYC).", "HSE06 DFPT permittivity and Born charges with their ground state (10 atoms, 3×3×3 k-mesh, 4×4×4 k-mesh for the field's response in a reduced basis, 3×3×3 k-mesh for the exact exchange in that response): 5.6 min on 16 vCPUs (AMD EPYC).", "Together these used 93 vCPU-minutes."]}}